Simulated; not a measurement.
{"formula": "BaCu3Ti4O12", "space_group": "Im-3", "property": "magnetic ground state among collinear orders", "method": {"name": "r²SCAN", "program": "dft", "known_error": "On insulators without a U in our tests, it told rightly whether a magnet has a net moment or is an antiferromagnet in 124 of 135, missed measured ordered moments by 0.4 μB on average, and gave an order to 9 of 22 that really have none. Its competing phases and elements may have used any of our builds. Put on one zero, their energies agreed within 0.13 meV per atom in nine of ten, but about one magnetic run in fifty ended in another state."}, "notes": ["The moments are spins alone, and a site's is that within a sphere whose radius is about 0.4 of its atom's shortest bond."], "caution": "Some of these results are doubtful; see the notes after them.", "values": {"magnetic_order": "antiferromagnetic", "kind_of_order_is_decided_in_this_method": true, "net_moment_μB_per_formula_unit": 0.0, "site_moments_μB": {"Cu": [0.65, -0.65], "O": [0.07, -0.07]}, "list_of_orders": [{"order": "the ground state's order (spins opposed in all of the Cu–Cu pairs at 3.74 Å)", "energy_meV_per_magnetic_atom": -5.4}, {"order": "spins opposed in 1/3 of the Cu–Cu pairs at 3.74 Å", "energy_meV_per_magnetic_atom": -3.8}, {"order": "parallel spins", "energy_meV_per_magnetic_atom": 0}, {"order": "spins opposed in 2/3 of the Cu–Cu pairs at 3.74 Å", "energy_meV_per_magnetic_atom": 3.9}]}, "structure": {"cell": {"a": 7.484}, "sites": [["Ba", "2a", 0, 0, 0], ["Cu", "6b", 0, 0.5, 0.5], ["Ti", "8c", 0.25, 0.25, 0.25], ["O", "24g", 0, 0.1832, 0.3089]], "relaxed_in": "r²SCAN", "starting_structure": "a calculated one from the Open Quantum Materials Database"}, "ground_state": {"method": "r²SCAN", "program": "dft", "energy_above_hull_meV_per_atom": 87}, "notes_on_the_results": {"notes": ["By their coarse meshes of k-points, the list's energies can be several meV off.", "Spins are opposed in all of the Cu–Cu pairs at 3.74 Å and in none at 5.29 Å. The spins form alternating (111) layers, 2.2 Å apart.", "This is the lowest state found from five collinear starts. The list's distances and energies, per Cu, are from rougher runs with fewer k-points, on the structure relaxed from parallel spins. With the full k-points, and relaxed only where that promised a gain, this state lies 5.4 meV per Cu below parallel spins. Relaxing this order promised next to no gain, so its structure is the one to which the parallel start relaxed. The list leaves out the state without moments, which lies at +334.", "Without a U, the gap in r²SCAN of a compound with moments on an open d shell can be several times too narrow."]}}